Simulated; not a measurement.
{"what": "The least recoil energy that knocks Ti off a surface, as in sputtering and in the ion step of plasma atomic layer etching", "surface": "bare C54-TiSi₂(001)", "kick": "It's given to the Ti atom, 50° from the outward normal, towards one azimuth that was drawn at random from those with no atom straight ahead.", "series": "Other records change the material, its ending, the modifier, its coverage, the kicked atoms or the angle.", "method": "Born–Oppenheimer molecular dynamics in plane-wave PAW DFT, with r²SCAN in VASP, a cutoff of 400 eV and no dipole correction. It has a shifted 2×2 mesh, Gaussian smearing of 0.2 eV, whose free energy it follows, and the PAW files Si and Ti_pv.", "search": "The kicked atoms are given one common velocity, and the rest start still, at 0 K. Velocity Verlet moves them on VASP's forces, with no thermostat and a time step that keeps each move under about 0.1 Å. As bonds stretch, the electrons are solved again from spin-polarised starts, and a lower state is taken. A trial near the threshold then goes back to about where that state became the lower. The energy that it still gains is added to the outward motion of the kicked atoms and their ligands. A trial ends once the leading atom has turned back, or has come clear, with whatever it carries, by 2.5 Å more than the covalent radii's sum and at least 4 Å, or by 0.8 Å less once it's over the whole slab and pulled by under 0.2 eV/Å. One that does neither in 1.6 ps or 700 steps, or that nears the slab's next image, counts as not leaving. One that is clear counts as leaving if it has energy to spare. That is its kinetic energy along the normal, less the binding that remains and the numerical drift of the total energy, of which a hot molecule, or one with atoms that weren't kicked, is charged only its rise's share. The binding comes from the slab and the fragment calculated apart, each neutral and as it stands. Kicks are tried until one that takes it off and one that doesn't lie within 6%. That assumes that a stronger kick never does less, which can fail where the atom runs into others or can take them with it.", "limits": "This is one site and one direction, and counts only the first flight. What leaves is taken to be neutral, and the electrons stay in their lowest state that was found. Their total spin is free to change, which a real flight may be too quick for, and would then cost more. There are no vibrations, which would spread the threshold, and no spin–orbit coupling, which would lower it for a heavy open-shell atom. It isn't the ion energy at which sputtering begins, since an ion passes on only part of its energy, and that has to be turned outwards.", "check_against_measurements": "Three thresholds in r²SCAN were checked against electron-beam damage. A threshold's largest part is the energy to free an atom, which was checked by 24 elements' cohesive energies, without zero-point or spin–orbit terms. In r²SCAN those are a mean of 0.36 eV (6%) off, and the differences between elements 0.51 eV (25%), of which 94% have the right sign. The three thresholds meet the marks that were set beforehand, and those differences miss theirs, of 20%. Neither check has a surface of this sort, so it's unchecked.", "slab": "Ti₃₂Si₆₄, over 157 Å². The slab was cut from the bulk crystal, with 4 atomic layers. The lowest 2 are held at the bulk's places. This four-layer slab takes a slight (2×1) distortion, which is calculated and not a measured one. A search found a rearranged form of the unmodified surface that r²SCAN+rVV10 puts 1.05 eV a cell lower, which wasn't used. Its lattice is r²SCAN+rVV10's, from our DFT code. Its free atoms were relaxed in r²SCAN in VASP, to a largest force of 0.03 eV/Å.", "threshold_in_r²SCAN": {"no_threshold": "The search was stopped unfinished, for want of computing time. A kick of 14.79 eV took the Ti off, as Ti. The threshold may be lower."}, "the_kicked_atoms": {"about": "In r²SCAN, before the kick. Bonds are judged by distance, up to 1.25 times the covalent radii's sum, but none is counted between a compound's cations, and only one for an H on a non-metal. Bader's charges scatter by about 0.1 e between like atoms.", "kicked_mass_Da": 47.9, "depth_of_the_Ti_under_the_highest_atom_Å": 0.07, "bonds_to_the_rest_Å": {"Ti–Ti": [3.08, 3.26], "Ti–Si": [2.51, 2.57, 2.58, 2.7, 2.77, 2.79, 2.8, 2.86]}, "in_the_way": "Going straight, a kicked Ti would pass 1.94 Å from Si 80. They're 2.79 Å apart at rest, and their covalent radii sum to 2.71. So it probably has to squeeze past, and the threshold may not be a measure of its bonds alone.", "Bader_charges_e": {"the_kicked_Ti": 1.18, "mean_of_the_atoms_that_hold_it": {"Si": -0.59, "Ti": 1.19}}}, "frozen_removal_energy": {"about": "The energy to take the kicked atoms far away with every atom frozen, theirs and the slab's, as single points on the r²SCAN structure. The slab and the free atoms are each neutral, and each the lowest that a few starting spins led to. The other methods start from r²SCAN's electronic states, and only rVV10 has long-range dispersion. Nothing relaxes, so it's more than a desorption energy.", "eV": {"r²SCAN": 6.58, "r²SCAN+rVV10": 6.82, "PBEsol": 7.75, "RPBE": 6.51}, "the_methods": "agree that it costs energy", "spread_eV": 1.23, "spread_%_of_r²SCAN's": 18.8, "moments_in_r²SCAN_μB": {"free Ti": 4, "the slab that is left": 0.0}, "note": "That is r²SCAN's lowest state of the free atom, but the real one's has 2 unpaired electrons, by ASE's table."}, "trials_in_r²SCAN": [{"kick_eV": 10.52, "outcome": "the Ti turned back, while still moving fast sideways", "after_fs": 270, "steps_calculated": 111, "highest_rise_Å": 4.24, "gained_by_changes_of_spin_state_eV": 0.03, "drift_of_the_total_energy_%_of_the_kick": -1.2}, {"kick_eV": 14.79, "outcome": "Ti leaves", "after_fs": 120, "steps_calculated": 78, "highest_rise_Å": 4.98, "kinetic_energy_along_the_normal_eV": 2.73, "binding_that_remains_eV": 0.28, "spare_eV": 2.57, "gained_by_changes_of_spin_state_eV": 0.02, "drift_of_the_total_energy_%_of_the_kick": -0.8}], "the_slowest_flight_that_left": {"about": "In r²SCAN, after the kick of 14.79 eV. The rise, the kinetic energy and the pull are along the normal, for the centre of mass of the kicked atoms with any ligands that hung on them, less any that have broken away. Their moment is that within the PAW spheres, which hold only part of it.", "columns": ["fs", "rise_Å", "kinetic_energy_eV", "the_cell's_potential_energy_eV", "pull_back_eV_per_Å", "moment_μB"], "rows": [[10.69, 0.52, 5.57, 1.7, 0.83, 0.0], [21.15, 1.02, 5.93, 3.34, -1.66, 0.0], [31.04, 1.52, 6.3, 3.07, 0.85, 1.34], [41.32, 2.02, 5.53, 4.25, 1.81, 2.05], [52.05, 2.5, 4.66, 5.33, 1.66, 2.24], [64.85, 3.03, 3.9, 5.65, 1.23, 2.34], [78.12, 3.54, 3.38, 6.67, 0.81, 2.4], [91.76, 4.03, 3.05, 6.86, 0.55, 2.44], [105.64, 4.51, 2.85, 6.72, 0.31, 2.46]], "hardest_pull_eV_per_Å": 1.86, "at_a_rise_of_Å": 2.16, "as_Ti_comes_clear": {"angle_from_the_normal_deg": 49, "kinetic_energy_of_its_sideways_motion_eV": 3.73, "kinetic_energy_of_the_slab_eV": 1.16, "largest_move_of_an_atom_of_the_slab_Å": 0.9}}, "tests_of_the_method": {"The frozen removal energy in r²SCAN on a Γ-centred 3×3 mesh": {"eV": 6.57, "difference_eV": 0.0, "difference_%": -0.1}}, "structure": {"about": "In Å, with atoms counted from 0.", "cell": [[12.547, 0.0, 0.0], [-1.763, 12.492, 0.0], [0.0, 0.0, 20.5]], "symbols": ["Ti", "Ti", "Ti", "Ti", "Ti", "Ti", "Ti", "Ti", "Si", "Si", "Si", "Si", "Si", "Si", "Si", "Si", "Si", "Si", "Si", "Si", "Si", "Si", "Si", "Si", "Ti", "Ti", "Ti", "Ti", "Ti", "Ti", "Ti", "Ti", "Si", "Si", "Si", "Si", "Si", "Si", "Si", "Si", "Si", "Si", "Si", "Si", "Si", "Si", "Si", "Si", "Ti", "Ti", "Ti", "Ti", "Ti", "Ti", "Ti", "Ti", "Si", "Si", "Si", "Si", "Si", "Si", "Si", "Si", "Si", "Si", "Si", "Si", "Si", "Si", "Si", "Si", "Ti", "Ti", "Ti", "Ti", "Ti", "Ti", "Ti", "Ti", "Si", "Si", "Si", "Si", "Si", "Si", "Si", "Si", "Si", "Si", "Si", "Si", "Si", "Si", "Si", "Si"], "positions": [[3.15, 5.465, 2.0], [6.727, 2.342, 2.0], [-0.428, 8.588, 2.0], [8.542, 11.711, 2.0], [2.242, 0.781, 2.0], [4.057, 10.15, 2.0], [11.212, 3.904, 2.0], [7.634, 7.027, 2.0], [0.43, 5.992, 2.0], [4.008, 2.869, 2.0], [9.4, 9.115, 2.0], [5.822, 12.238, 2.0], [12.07, 1.307, 2.0], [1.338, 10.676, 2.0], [8.493, 4.43, 2.0], [4.915, 7.553, 2.0], [6.776, 9.623, 2.0], [10.354, 6.5, 2.0], [4.962, 0.254, 2.0], [1.384, 3.377, 2.0], [2.292, 8.062, 2.0], [5.869, 4.939, 2.0], [-1.286, 11.184, 2.0], [9.447, 1.816, 2.0], [0.907, 4.684, 4.127], [4.485, 1.562, 4.127], [9.877, 7.808, 4.127], [6.299, 10.93, 4.127], [5.392, 6.246, 4.127], [8.97, 3.123, 4.127], [1.814, 9.369, 4.127], [0.0, 0.0, 4.127], [3.627, 4.158, 4.127], [7.204, 1.035, 4.127], [0.049, 7.281, 4.127], [9.019, 10.404, 4.127], [0.956, 11.965, 4.127], [4.534, 8.842, 4.127], [11.689, 2.596, 4.127], [8.112, 5.719, 4.127], [7.158, 8.334, 4.127], [10.735, 5.211, 4.127], [3.58, 11.457, 4.127], [1.765, 2.088, 4.127], [2.673, 6.773, 4.127], [6.25, 3.65, 4.127], [-0.905, 9.896, 4.127], [9.828, 0.527, 4.127], [2.696, 3.123, 6.246], [6.274, 0.0, 6.246], [-0.882, 6.246, 6.246], [8.088, 9.369, 6.246], [7.181, 4.684, 6.349], [10.758, 1.561, 6.35], [3.603, 7.808, 6.35], [0.026, 10.931, 6.35], [-0.04, 3.704, 6.292], [3.538, 0.581, 6.292], [8.93, 6.826, 6.293], [5.353, 9.949, 6.293], [4.484, 5.176, 6.262], [8.062, 2.053, 6.263], [0.907, 8.299, 6.262], [9.876, 11.422, 6.263], [9.877, 4.194, 6.262], [0.907, 1.07, 6.262], [6.3, 7.316, 6.262], [2.722, 10.439, 6.262], [1.854, 5.666, 6.292], [5.431, 2.543, 6.293], [10.824, 8.788, 6.293], [7.246, 11.911, 6.293], [0.363, 2.39, 8.397], [2.179, 11.76, 8.397], [9.334, 5.514, 8.398], [5.755, 8.636, 8.397], [5.027, 3.855, 8.398], [8.606, 0.733, 8.397], [1.451, 6.979, 8.398], [10.42, 10.101, 8.398], [3.115, 1.945, 8.468], [4.932, 11.313, 8.468], [-0.46, 5.067, 8.468], [8.507, 8.19, 8.468], [7.711, 3.157, 8.393], [11.292, 0.034, 8.393], [4.135, 6.28, 8.392], [0.558, 9.404, 8.393], [10.225, 3.089, 8.393], [-0.506, 12.459, 8.393], [6.648, 6.211, 8.393], [3.071, 9.336, 8.393], [2.274, 4.302, 8.468], [5.854, 1.178, 8.468], [11.245, 7.424, 8.468], [7.667, 10.547, 8.468]], "held_atoms": [0, 1, 2, 3, 4, 5, 6, 7, 8, 9, 10, 11, 12, 13, 14, 15, 16, 17, 18, 19, 20, 21, 22, 23, 24, 25, 26, 27, 28, 29, 30, 31, 32, 33, 34, 35, 36, 37, 38, 39, 40, 41, 42, 43, 44, 45, 46, 47], "kicked_atoms": [72], "direction_of_the_kick": [0.742, 0.19, 0.643], "moves_of_over_0.2_Å_by_the_end_of_the_trial_at_14.79_eV": {"Ti 48": [0.13, 0.0, 0.16], "Si 56": [0.15, -0.02, 0.36], "Si 65": [-0.06, 0.08, 0.27], "Ti 72": [4.75, 1.14, 4.98], "Ti 75": [0.24, 0.18, 0.03], "Ti 76": [0.11, 0.18, -0.01], "Ti 77": [0.3, 0.05, -0.08], "Si 80": [0.85, -0.29, 0.01], "Si 81": [0.07, -0.25, -0.07], "Si 86": [0.1, 0.38, 0.25], "Si 87": [-0.05, 0.2, -0.07], "Si 89": [0.06, -0.17, 0.12], "Si 90": [0.29, 0.02, 0.02], "Si 91": [0.08, -0.27, -0.04], "Si 92": [0.33, 0.62, -0.09], "Si 93": [0.32, -0.18, 0.43]}}, "run_times": ["r²SCAN relaxation in VASP (96 atoms): 1,494 s on 32 vCPUs (AMD EPYC).", "single point in VASP (r²SCAN), 5 runs (95 to 96 atoms): 449 to 1,024 s each on 32 vCPUs (AMD EPYC, Intel Xeon).", "single points of a free atom or molecule in VASP, in several spin states (r²SCAN) (1 atoms): 1,972 s on 16 vCPUs (AMD EPYC).", "a leg of a r²SCAN trajectory in VASP, 20 runs (96 atoms): 3,567 to 18,031 s each on 32 vCPUs (AMD EPYC, Intel Xeon).", "single points in VASP (r²SCAN, r²SCAN+rVV10, PBEsol, RPBE), 2 runs (95 to 96 atoms): 491 to 495 s each on 32 vCPUs (AMD EPYC, Intel Xeon).", "single points of a free atom or molecule in VASP, in several spin states (r²SCAN, r²SCAN+rVV10, PBEsol, RPBE) (1 atoms): 1,097 s on 16 vCPUs (AMD EPYC).", "r²SCAN single point in VASP, with Bader's charges by critic2 (96 atoms): 591 s on 32 vCPUs (AMD EPYC)."]}